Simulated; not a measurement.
{"formula": "Cs3KCr2O8", "space_group": "P-3m1", "property": "relaxed structure and formation energy", "method": {"name": "r²SCAN", "program": "dft", "known_error": "On oxides and halides in our tests, it missed measured formation enthalpies by 0.07 eV per atom and volumes by 1% on average. Its competing phases and elements may have used any of our builds. Put on one zero, their energies agreed within 0.13 meV per atom in nine of ten, but about one magnetic run in fifty ended in another state."}, "notes": ["A learned potential took the relaxation's first steps, and DFT finished it. No distortion of lower symmetry was looked for, except any that an order of spins or orbitals brings, so the crystal may be unstable against one.", "The hull is built from a list of measured and predicted phases of these elements, in the same method. Most of those were relaxed by a learned potential and then loosely by DFT, which in a few left the potential's cell as it was.", "In our tests the cohesive energies of 22 transition metals missed by 0.4 eV per atom on average, and a compound carries its elements' errors in proportion.", "A label such as Cs1 counts that element's sites, in the structure's order.", "The formation energy is relative to bcc Cs, bcc K, antiferromagnetic bcc Cr and O₂ molecules.", "Our list of phases has no other structure of this formula, so none was compared.", "In a chromate or an alkali metal's vanadate, the gap in r²SCAN can be too wide, as four were by 15 to 23% in our tests."], "values": {"formation_energy_eV_per_atom": -2.158, "energy_above_hull_meV_per_atom": 5, "cohesive_energy_eV_per_atom": 4.49, "band_gap_eV": 3.38, "gap_is_direct": false, "least_direct_gap_eV": 3.41, "density_g_per_cm3": 3.91, "volume_Å3_per_atom": 20.32, "magnetic_order": "none", "dimensions_of_bonding": 3, "is_polar": false, "nearest_neighbours_Å": {"Cr–O": 1.62, "K–O": 2.69, "Cs–O": 2.95}, "neighbours": {"Cs1": "12 O (6 at 3.21 and 6 at 3.65 Å)", "Cs2": "10 O (1 at 2.95, 6 at 3.18 and 3 at 3.48 Å)", "K": "6 O at 2.69 Å [KO₆ octahedron, angles 85 to 95°]", "Cr": "4 O (1 at 1.62 and 3 at 1.65 Å) [CrO₄ tetrahedron]", "O1": "1 Cr at 1.62 Å and 4 Cs (1 at 2.95 and 3 at 3.65 Å)", "O2": "1 Cr at 1.65 Å, 1 K at 2.69 Å and 4 Cs (2 at 3.18, 1 at 3.21 and 1 at 3.48 Å)"}, "shortest_distances_of_other_pairs_Å": {"Cs–Cr": 3.68, "Cs–K": 3.91}, "lowest_mixture_of_other_formulas": [{"formula": "Cs2CrO4", "space_group": "Pnma", "share_of_atoms": 0.75, "formation_energy_eV_per_atom": -2.168, "structure_is_from": "the Materials Project"}, {"formula": "K2CrO4", "space_group": "Pnma", "share_of_atoms": 0.25, "formation_energy_eV_per_atom": -2.149, "structure_is_from": "the Materials Project"}], "energy_above_that_mixture_meV_per_atom": 5}, "structure": {"cell": {"a": 6.309, "c": 8.255}, "sites": [["Cs", "1a", 0, 0, 0], ["Cs", "2d", "1/3", "2/3", 0.3281], ["K", "1b", 0, 0, 0.5], ["Cr", "2d", "1/3", "2/3", 0.7741], ["O", "2d", "1/3", "2/3", 0.9705], ["O", "6i", 0.1915, 0.8085, 0.7051]], "relaxed_in": "r²SCAN", "before_relaxation": {"source": "a calculated one from the Alexandria database", "space_group": "P-3m1", "cell": {"a": 6.435, "c": 8.402}, "sites": [["Cs", "1a", 0, 0, 0], ["Cs", "2d", "1/3", "2/3", 0.3206], ["K", "1b", 0, 0, 0.5], ["Cr", "2d", "1/3", "2/3", 0.771], ["O", "2d", "1/3", "2/3", 0.9676], ["O", "6i", 0.1918, 0.8082, 0.7034]]}}, "notes_on_the_results": {"notes": ["No moments survive from a start with parallel spins.", "The band gap is indirect, from K to M. The least direct gap lies at K."]}, "run_times": {"relaxation_and_ground_state": ["The learned potential PET-OMat, first guess at the structure, which DFT may not use (14 atoms): 12 s on 4 vCPUs (AMD EPYC).", "r²SCAN single point, 2 runs (14 atoms): 11 s (36 k-points, spin-polarised) and 11 s (144 k-points) on 4 vCPUs (AMD EPYC).", "r²SCAN relaxation (14 atoms, 36 k-points, 6 steps): 12 s on 4 vCPUs (AMD EPYC).", "r²SCAN single point with band energies, 2 runs (14 atoms, 36 k-points): 9 s (bands at 11 k-points) and 16 s (bands at 47 k-points) on 4 vCPUs (AMD EPYC).", "Together these used 4.7 vCPU-minutes."]}}